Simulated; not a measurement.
{"formula": "CuHg2GaSe4", "space_group": "I-42m", "property": "shifts of the vibrations at Γ with pressure", "method": {"name": "harmonic modes at Γ, from force constants by displacements in r²SCAN+rVV10, in cells with 2% less and more volume, with the shape and atoms relaxed", "program": "The DFT code, with our own scripts for the modes and their slopes", "known_error": "In our only test on a metal, Sb, the slope was nearly twice the measured one, while in 14 insulators without moments, half of 62 measured slopes, all under 10 cm⁻¹ per GPa, were met within 0.4."}, "notes": ["A Grüneisen parameter is −d ln ν/d ln V, and a slope is that times the frequency over the bulk modulus, both at zero pressure and 0 K.", "Under 50 cm⁻¹ neither a Grüneisen parameter nor a slope counts as a value, since a small error in the forces can change them much.", "In our tests, two codes' Grüneisen parameters differed by up to 0.15 for lines above 170 cm⁻¹, and mostly by up to 0.4 for those from 90 to 150, and none under 90 was compared. For a line near 90 cm⁻¹ that pressure softens fast, they were −5.9 and −4.4.", "In our tests on 20 non-magnetic metals in r²SCAN, 1.5 times the k-points along each axis changed the highest line's Grüneisen parameter by 3% or less in 18, and by 10 and 14% in the other two.", "The k-points can move a metal's low modes far: in our tests a denser mesh raised one by half in one metal, and made a large imaginary one real in another.", "The values leave out spin–orbit coupling.", "The remaining notes are on the crystal's structure and ground state.", "r²SCAN+rVV10 puts Cu's and Ag's filled d levels too high, so such a compound's gap is typically 0.6 to 1.1 eV too narrow, and can close."], "caution": "Some of these results are doubtful; see the notes after them.", "values": {"highest_mode_slope_cm-1_per_GPa": 6.3, "highest_mode_gruneisen_parameter": 1.69, "least_gruneisen_parameter_of_modes_from_50_cm-1": -0.5, "modes": [{"frequency_cm-1": 29, "symmetry": "E", "allowed_in": "Raman and infrared", "gruneisen_parameter": null, "slope_cm-1_per_GPa": null, "kinetic_energy_and_motion": "Hg 41%, Se 30%, Cu 19%"}, {"frequency_cm-1": 34, "symmetry": "B1", "allowed_in": "Raman", "gruneisen_parameter": null, "slope_cm-1_per_GPa": null, "kinetic_energy_and_motion": "Hg 86%"}, {"frequency_cm-1": 45, "symmetry": "E", "allowed_in": "Raman and infrared", "gruneisen_parameter": null, "slope_cm-1_per_GPa": null, "kinetic_energy_and_motion": "Hg 77%"}, {"frequency_cm-1": 78, "symmetry": "B2", "allowed_in": "Raman and infrared", "gruneisen_parameter": -0.5, "slope_cm-1_per_GPa": -0.6, "kinetic_energy_and_motion": "Cu 47%, Se 29%, Ga 23%"}, {"frequency_cm-1": 127, "symmetry": "E", "allowed_in": "Raman and infrared", "gruneisen_parameter": 1.9, "slope_cm-1_per_GPa": 3.9, "kinetic_energy_and_motion": "Cu 47%, Se 28%, Hg 18%"}, {"frequency_cm-1": 129, "symmetry": "B2", "allowed_in": "Raman and infrared", "gruneisen_parameter": 1.8, "slope_cm-1_per_GPa": 3.7, "kinetic_energy_and_motion": "Hg 51%, Se 30%"}, {"frequency_cm-1": 155, "symmetry": "E", "allowed_in": "Raman and infrared", "gruneisen_parameter": 1.3, "slope_cm-1_per_GPa": 3.2, "kinetic_energy_and_motion": "Se 76%"}, {"frequency_cm-1": 164, "symmetry": "A2", "allowed_in": "neither Raman nor infrared", "gruneisen_parameter": 1.4, "slope_cm-1_per_GPa": 3.8, "kinetic_energy_and_motion": "Se 100%"}, {"frequency_cm-1": 176, "symmetry": "B2", "allowed_in": "Raman and infrared", "gruneisen_parameter": 2.39, "slope_cm-1_per_GPa": 6.8, "kinetic_energy_and_motion": "Se 55%, Cu 38%; stretches Cu–Se"}, {"frequency_cm-1": 176, "symmetry": "A1", "allowed_in": "Raman", "gruneisen_parameter": 1.8, "slope_cm-1_per_GPa": 5.2, "kinetic_energy_and_motion": "Se 100%"}, {"frequency_cm-1": 185, "symmetry": "E", "allowed_in": "Raman and infrared", "gruneisen_parameter": 2.48, "slope_cm-1_per_GPa": 7.5, "kinetic_energy_and_motion": "Se 71%, Cu 25%; stretches Cu–Se"}, {"frequency_cm-1": 190, "symmetry": "A1", "allowed_in": "Raman", "gruneisen_parameter": 1.47, "slope_cm-1_per_GPa": 4.5, "kinetic_energy_and_motion": "Se 100%"}, {"frequency_cm-1": 201, "symmetry": "B1", "allowed_in": "Raman", "gruneisen_parameter": 1.51, "slope_cm-1_per_GPa": 4.9, "kinetic_energy_and_motion": "Se 86%"}, {"frequency_cm-1": 223, "symmetry": "B2", "allowed_in": "Raman and infrared", "gruneisen_parameter": 1.65, "slope_cm-1_per_GPa": 6.0, "kinetic_energy_and_motion": "Ga 51%, Se 48%; stretches Ga–Se"}, {"frequency_cm-1": 230, "symmetry": "E", "allowed_in": "Raman and infrared", "gruneisen_parameter": 1.69, "slope_cm-1_per_GPa": 6.3, "kinetic_energy_and_motion": "Ga 56%, Se 43%; stretches Ga–Se"}], "bulk_modulus_GPa": 62, "percent_change_of_axes_for_1_percent_of_volume": {"a": 0.38, "c": 0.25}}, "structure": {"cell": {"a": 5.789, "c": 11.952}, "sites": [["Cu", "2a", 0, 0, 0], ["Hg", "4d", 0, 0.5, 0.25], ["Ga", "2b", 0, 0, 0.5], ["Se", "8i", 0.2486, 0.2486, 0.1085]], "relaxed_in": "r²SCAN+rVV10", "starting_structure": "a calculated one, made by putting other elements into a structure from the Materials Project or the Crystallography Open Database and relaxing it with the learned potential PET-OMat"}, "ground_state": {"method": "r²SCAN+rVV10", "program": "dft", "energy_above_hull_meV_per_atom": 24, "magnetic_order": "none"}, "notes_on_the_results": {"notes": ["If it's really a metal, free electrons largely hide the infrared lines.", "A separate calculation of its harmonic spectrum, by frozen waves, found no imaginary mode at its own wavevectors."]}, "run_times": {"this_property": ["r²SCAN+rVV10 relaxation in a fixed cell, 5 runs (8 atoms, 432 k-points): from 7 s (1 step) to 19 s (3 steps) on 16 vCPUs, summing to 52 s.", "r²SCAN+rVV10 finite-difference Γ-point phonons with their ground state, 3 runs (8 atoms, 432 k-points): 3.2 to 5.8 min each on 16 vCPUs, summing to 15 min.", "Together these used 4.2 vCPU-hours."]}}